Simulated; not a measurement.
{"formula": "C15H18Cl2O", "space_group": "C2", "property": "Bader charges", "method": {"name": "r²SCAN+rVV10, with Bader's analysis of the density", "program": "our DFT code", "known_error": "In our tests on over 100 crystals, our DFT code's and VASP's mean charges of an element differed by 0.01 e in the median, and by about 0.3 e at most, in perchlorates, where our DFT code's match a calculation with all the electrons."}, "notes": ["Sites are numbered by element in the order of the structure's list, and are given only where an element's atoms differ by 0.05 e or more.", "A Bader charge is not an oxidation state: in a salt it's usually smaller, and in an alloy it also counts how the atoms share the space.", "Our own script averages the atoms' charges, and gives any maximum of the density on a bond between two like atoms of a non-metal or metalloid to those atoms.", "The remaining notes are on the crystal's structure and ground state.", "In a crystal of molecules, the gap in r²SCAN+rVV10 was typically 35 to 45% narrower than by G₀W₀ in our tests."], "structure": {"cell": {"a": 18.097, "b": 7.14, "c": 10.613, "beta": 91.2}, "sites": [["C", "4c", 0.0236, 0.0022, 0.2053], ["C", "4c", 0.0255, 0.938, 0.3291], ["C", "4c", 0.0419, 0.5, 0.8485], ["C", "4c", 0.0732, 0.9304, 0.1195], ["C", "4c", 0.0773, 0.8041, 0.3666], ["C", "4c", 0.0959, 0.4016, 0.769], ["C", "4c", 0.1246, 0.7957, 0.1572], ["C", "4c", 0.1278, 0.7318, 0.2815], ["C", "4c", 0.1492, 0.3858, 0.3093], ["C", "4c", 0.1619, 0.3308, 0.8032], ["C", "4c", 0.1905, 0.945, 0.6862], ["C", "4c", 0.1819, 0.5838, 0.3256], ["C", "4c", 0.2013, 0.2375, 0.3633], ["C", "4c", 0.2231, 0.7483, 0.6971], ["C", "4c", 0.2443, 0.0885, 0.74], ["H", "4c", 0.0113, 0.4274, 0.153], ["H", "4c", 0.0166, 0.1071, 0.8235], ["H", "4c", -0.0132, 0.9939, 0.396], ["H", "4c", 0.0316, 0.6409, 0.8118], ["H", "4c", 0.0622, 0.5111, 0.9454], ["H", "4c", 0.0723, 0.9791, 0.0227], ["H", "4c", 0.0787, 0.7544, 0.4634], ["H", "4c", 0.0954, 0.3801, 0.3541], ["H", "4c", 0.1381, 0.9541, 0.7357], ["H", "4c", 0.1387, 0.3597, 0.2086], ["H", "4c", 0.1628, 0.7421, 0.0888], ["H", "4c", 0.179, 0.9794, 0.5871], ["H", "4c", 0.1852, 0.6476, 0.6532], ["H", "4c", 0.1776, 0.0981, 0.3496], ["H", "4c", 0.1928, 0.6054, 0.4267], ["H", "4c", 0.2075, 0.2603, 0.4652], ["H", "4c", 0.2284, 0.7085, 0.7969], ["H", "4c", 0.2527, 0.0645, 0.8412], ["O", "4c", 0.2137, 0.2768, 0.7243], ["Cl", "4c", 0.0715, 0.3905, 0.6096], ["Cl", "4c", 0.1876, 0.3294, 0.9643]], "relaxed_in": "r²SCAN+rVV10", "starting_structure": "a measured one from the Crystallography Open Database"}, "values": {"mean_charges_e": {"C": 0.08, "H": 0.03, "O": -1.14, "Cl": -0.25}, "charges_of_unlike_sites_e": {"C1": -0.05, "C2": -0.05, "C3": 0.01, "C4": -0.04, "C5": -0.05, "C6": 0.15, "C7": -0.05, "C8": -0.02, "C9": 0.01, "C10": 0.72, "C11": 0.01, "C12": 0.05, "C13": 0.02, "C14": 0.02, "C15": 0.42, "H1": 0.04, "H2": 0.04, "H3": 0.05, "H4": 0.06, "H5": 0.05, "H6": 0.04, "H7": 0.05, "H8": 0.02, "H9": 0.01, "H10": -0.01, "H11": 0.04, "H12": 0.02, "H13": 0.01, "H14": 0.02, "H15": 0.02, "H16": 0.0, "H17": -0.01, "H18": 0.03}, "mean_basin_volumes_Å3": {"C": 9.5, "H": 6.7, "O": 13.1, "Cl": 29.9}}, "ground_state": {"method": "r²SCAN+rVV10", "program": "our DFT code", "energy_above_hull_meV_per_atom": 156, "magnetic_order": "none"}, "notes_on_the_results": {"notes": ["The basins leave out 2% of the cell, where the density is under 0.001 electrons per bohr³.", "The remaining notes are on the crystal's structure and ground state.", "Its volume ends 8% smaller than in the measured structure from which it began. The calculation leaves out thermal and zero-point expansion."]}, "run_times": {"this_property": ["Our DFT code, r²SCAN+rVV10 single point with Bader charges (72 atoms, 60 k-points): 38 s on 16 vCPUs (AMD EPYC)."]}}